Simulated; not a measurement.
{"material": "amorphous SiO₂/largely crystalline HfO₂ with an oxide layer of 75% Sc and 25% Ba", "family": "dipole layers between amorphous silica and largely crystalline hafnia", "design": {"dopant": "Ba", "codopant": "Sc", "share": 75}, "added_cations_1e14_per_cm2": {"Ba": 1.81, "Sc": 5.44}, "method": "Learned potentials made this structure. NEP89 quenched the two films, and PET-MAD relaxed them, and then, with every mass set to 25 u, melted the middle of the stack at 5000 K, held it at 3200 K for 4.5 ps, cooled it to 1400 K in 9 ps and then to 100 K, and relaxed it. r²SCAN at 500 eV (PAW, Γ point, dipole correction) then relaxed it for up to 12 steps, towards 0.12 eV/Å. Atoms tagged 0 stayed where the potentials put them, and those tagged 2 moved as one body. The undoped stacks' and crystalline oxides' values were calculated beforehand in the DFT code, with the same PAW files. A threshold shift is the vacuum step of a blank, which is the same stack with a layer of HfO₂, less this stack's.", "check_against_measurements": "This method missed its check: for six elements, differences between mean shifts were 0.32 V off, where 0.25 was allowed and predicting no change gives 0.44. That supports a large change's direction, and not its size. The other quantities are unchecked. No measured shift was compared for Ba. Measured with Sc alone, in other stacks: −0.05 V for a whole film of its oxide, with fixed charge taken out (Adachi et al., ECS Transactions 11(4), 157, 2007).", "limits": "There is no silicon channel, gate metal or fixed charge, and the layer was put at the interface by hand. The potentials have no explicit long-range electrostatics. PET-MAD's energies favour large dipoles more than r²SCAN's do, so it probably exaggerates differences between layers. The slab's free faces can set its gap. The melt's height is fixed by an assumed volume for each oxide, which the added thickness mostly repeats.", "note": "This is one small glass. Its step scatters from glass to glass by 0.6 to 1.2 V, depending on the layer, so only the mean of many is a prediction. A state's shares are as the DFT code divides it among the atoms, and another division would give other shares.", "zero_of_the_shifts": "The blank only adds HfO₂ to HfO₂, which should shift nothing, yet its vacuum step lies 0.26 ± 0.05 V from that of the stack with no layer, for an unknown cause. So the zero of these shifts is unsure by about that much, and those from the blank were mostly more negative than the measured ones.", "threshold_shift_of_all_cells_V": {"mean": -0.555, "standard_error": 0.081, "cells": 128, "mean_from_the_stack_with_no_layer": -0.291}, "r2SCAN": {"vacuum_step_hafnia_less_silica_eV": -0.778, "slab_gap_eV": 2.714, "highest_filled_state_shares": {"O": 0.95, "Si": 0.05, "Hf": 0.0, "Sc": 0.0, "Ba": 0.01}, "lowest_empty_state_shares": {"O": 0.26, "Si": 0.01, "Hf": 0.02, "Sc": 0.7, "Ba": 0.0}, "threshold_shift_V": -1.607, "largest_force_left_eV_per_angstrom": 0.082, "dopants": {"Ba": {"effective_coordination_number": 6.89, "oxygen_bond_angstrom": 2.783, "share_of_its_oxygens_on_Si": 0.88, "share_of_its_oxygens_on_Hf": 0.25}, "Sc": {"effective_coordination_number": 4.49, "oxygen_bond_angstrom": 2.037, "share_of_its_oxygens_on_Si": 0.59, "share_of_its_oxygens_on_Hf": 0.45}}, "Si_O_Si_bridges": 39, "oxygens_on_one_Si": 18, "O_O_bonds": 0}, "structure_from_the_learned_potentials": {"cell_angstrom": [10.5, 10.5, 29.0], "elements": "O Si Si Si O O O Si O O O Si Si O Si O Si Si Si O Si O O Si O O O Si Si O O O O O Si O O Si O O Si O O O O Si O O Si O O O O Si O Si O O O Si Si O O Si O O O O O O O O Hf O O Hf O O O O Hf O O Hf Hf O Hf O O O Hf O Hf O O O O O Hf O Hf O O O Hf O O Hf O O Hf Hf O O Hf O O O O Hf Hf O O O O Hf O Hf O O Hf O O O Hf O O O Hf O Hf O O Hf Sc O O Sc O O O O O Sc Sc O Ba Sc O Sc Ba O O", "tags": "1110001111100100011011100101100111000101100000110010101100000111001000012121221112122112221111122121211122121111212222112211112222121122222211211111111111111111111", "positions_angstrom": [[4.93, 3.238, 11.779], [3.522, 3.916, 11.401], [6.704, 6.997, 9.161], [1.159, 3.825, 5.982], [6.919, 7.622, 5.998], [6.469, 1.469, 6.219], [9.971, 4.419, 9.977], [8.36, 4.451, 10.377], [5.797, 7.456, 10.414], [9.855, 1.05, 9.896], [10.206, 2.211, 12.716], [8.874, 3.632, 6.307], [10.361, 4.846, 8.482], [9.93, 7.321, 13.988], [3.841, 4.795, 5.786], [1.033, 4.197, 7.568], [7.846, 0.888, 6.896], [8.252, 1.294, 9.94], [5.45, 3.151, 13.332], [4.77, 3.497, 5.387], [3.911, 5.738, 13.61], [1.378, 10.091, 10.675], [5.399, 10.252, 12.67], [8.081, 8.376, 6.881], [1.217, 0.791, 8.218], [8.289, 4.905, 11.943], [1.856, 8.238, 7.399], [10.48, 8.848, 14.339], [0.477, 0.014, 9.404], [8.982, 2.022, 6.601], [10.392, 9.069, 8.851], [3.477, 5.441, 12.023], [4.523, 1.995, 13.958], [5.602, 9.28, 16.76], [2.26, 1.358, 7.116], [3.602, 4.779, 7.385], [3.718, 9.927, 8.609], [2.101, 9.651, 12.033], [2.317, 4.683, 5.193], [7.887, 2.917, 10.094], [4.21, 0.502, 13.496], [7.567, 8.204, 8.441], [1.594, 2.268, 5.967], [10.159, 4.002, 5.356], [4.715, 6.122, 5.464], [6.066, 3.047, 6.27], [8.286, 5.163, 14.642], [6.974, 2.724, 13.402], [0.318, 7.854, 7.875], [0.245, 6.421, 8.648], [7.7, 0.504, 11.218], [8.157, 9.908, 6.34], [3.226, 8.523, 11.768], [4.162, 3.597, 8.327], [0.737, 8.651, 15.758], [5.515, 0.125, 15.876], [7.372, 3.883, 5.745], [3.384, 2.216, 7.928], [7.768, 0.681, 8.482], [3.17, 9.232, 7.233], [5.41, 7.195, 6.474], [3.682, 4.118, 9.79], [7.567, 5.669, 9.593], [1.03, 3.025, 13.12], [5.585, 6.609, 7.989], [2.811, 0.039, 6.339], [2.816, 0.44, 12.717], [9.612, 7.793, 6.754], [8.996, 4.578, 7.63], [4.389, 8.449, 6.542], [5.712, 3.369, 7.842], [4.182, 8.537, 19.387], [4.336, 0.068, 23.378], [7.682, 0.341, 17.907], [5.809, 0.069, 21.993], [3.176, 0.016, 19.642], [3.044, 8.826, 23.75], [8.329, 7.067, 21.799], [10.452, 0.66, 16.877], [9.705, 5.302, 19.817], [0.769, 2.587, 16.398], [8.332, 3.568, 21.8], [6.406, 4.188, 17.156], [4.337, 3.568, 23.381], [6.921, 5.321, 22.285], [2.6, 5.883, 14.562], [0.76, 9.2, 17.785], [5.804, 7.07, 21.991], [0.238, 1.818, 23.801], [0.237, 8.82, 23.804], [8.342, 4.545, 16.598], [3.819, 5.802, 18.552], [9.049, 3.451, 19.909], [9.264, 9.947, 14.45], [1.908, 5.261, 20.2], [3.083, 0.069, 21.792], [5.484, 8.817, 23.806], [1.765, 8.951, 20.127], [9.589, 3.568, 23.381], [5.493, 1.521, 16.64], [1.67, 5.323, 22.279], [2.319, 1.814, 20.121], [2.05, 3.134, 17.735], [2.396, 10.27, 17.84], [1.674, 1.82, 22.278], [0.553, 7.072, 21.988], [9.993, 1.688, 19.889], [6.924, 1.818, 22.286], [6.886, 0.176, 14.968], [9.63, 8.992, 18.959], [6.263, 2.228, 18.338], [8.408, 6.797, 19.461], [5.809, 3.57, 21.994], [7.134, 5.247, 20.112], [1.673, 8.821, 22.276], [0.558, 0.07, 21.987], [0.235, 5.32, 23.804], [5.482, 5.32, 23.807], [0.027, 4.46, 16.275], [2.904, 3.642, 19.455], [9.586, 7.069, 23.381], [8.335, 0.062, 21.8], [6.52, 7.199, 18.487], [0.348, 4.52, 13.382], [8.401, 3.051, 18.055], [8.727, 0.18, 19.744], [3.081, 3.571, 21.797], [9.591, 0.066, 23.38], [8.295, 5.321, 23.754], [8.298, 1.821, 23.756], [8.62, 0.687, 16.07], [3.041, 5.325, 23.75], [7.328, 8.994, 20.178], [1.625, 7.425, 17.931], [6.922, 8.819, 22.284], [3.077, 7.078, 21.795], [0.556, 3.571, 21.988], [3.045, 1.822, 23.749], [4.334, 7.071, 23.379], [5.485, 1.818, 23.807], [2.662, 7.068, 19.596], [8.996, 2.507, 15.461], [8.295, 8.818, 23.757], [5.942, 9.117, 18.733], [5.714, 5.338, 18.62], [0.993, 9.178, 13.126], [2.216, 3.158, 11.977], [8.227, 6.54, 13.221], [1.579, 2.557, 14.602], [4.878, 3.392, 19.201], [4.951, 4.543, 14.026], [4.186, 10.248, 14.956], [4.758, 7.104, 13.704], [7.495, 10.258, 12.986], [0.602, 5.737, 14.857], [5.08, 0.527, 19.114], [3.282, 7.192, 9.588], [5.277, 8.274, 12.179], [7.32, 1.857, 20.13], [8.799, 3.434, 13.469], [3.504, 7.878, 16.122], [8.663, 6.182, 17.551], [7.293, 8.256, 12.804]]}, "structure_after_r2SCAN": {"cell_angstrom": [10.5, 10.5, 29.0], "elements": "O Si Si Si O O O Si O O O Si Si O Si O Si Si Si O Si O O Si O O O Si Si O O O O O Si O O Si O O Si O O O O Si O O Si O O O O Si O Si O O O Si Si O O Si O O O O O O O O Hf O O Hf O O O O Hf O O Hf Hf O Hf O O O Hf O Hf O O O O O Hf O Hf O O O Hf O O Hf O O Hf Hf O O Hf O O O O Hf Hf O O O O Hf O Hf O O Hf O O O Hf O O O Hf O Hf O O Hf Sc O O Sc O O O O O Sc Sc O Ba Sc O Sc Ba O O", "tags": "1110001111100100011011100101100111000101100000110010101100000111001000012121221112122112221111122121211122121111212222112211112222121122222211211111111111111111111", "positions_angstrom": [[5.088, 3.196, 11.725], [3.673, 3.886, 11.398], [6.728, 6.972, 9.146], [1.159, 3.825, 5.982], [6.919, 7.622, 5.998], [6.469, 1.469, 6.219], [10.002, 4.41, 9.975], [8.392, 4.436, 10.383], [5.842, 7.424, 10.406], [9.887, 1.022, 9.916], [10.393, 2.199, 12.743], [8.874, 3.632, 6.307], [10.361, 4.846, 8.482], [10.123, 7.296, 14.018], [3.841, 4.795, 5.786], [1.033, 4.197, 7.568], [7.846, 0.888, 6.896], [8.284, 1.274, 9.935], [5.646, 3.092, 13.266], [4.77, 3.497, 5.387], [4.148, 5.694, 13.588], [1.496, 10.104, 10.651], [5.549, 10.222, 12.717], [8.081, 8.376, 6.881], [1.217, 0.791, 8.218], [8.381, 4.908, 11.942], [1.856, 8.238, 7.399], [10.704, 8.819, 14.309], [0.52, 0.002, 9.42], [8.982, 2.022, 6.601], [10.392, 9.069, 8.851], [3.658, 5.408, 12.027], [4.702, 1.98, 13.938], [5.96, 9.332, 16.785], [2.26, 1.358, 7.116], [3.602, 4.779, 7.385], [3.718, 9.927, 8.609], [2.246, 9.652, 12.004], [2.317, 4.683, 5.193], [7.933, 2.9, 10.098], [4.372, 0.467, 13.558], [7.567, 8.204, 8.441], [1.594, 2.268, 5.967], [10.159, 4.002, 5.356], [4.715, 6.122, 5.464], [6.066, 3.047, 6.27], [8.474, 5.154, 14.618], [7.167, 2.649, 13.306], [0.318, 7.854, 7.875], [0.245, 6.421, 8.648], [7.744, 0.461, 11.196], [8.157, 9.908, 6.34], [3.381, 8.534, 11.737], [4.162, 3.597, 8.327], [1.069, 8.66, 15.668], [5.799, 0.172, 15.9], [7.372, 3.883, 5.745], [3.384, 2.216, 7.928], [7.768, 0.681, 8.482], [3.17, 9.232, 7.233], [5.41, 7.195, 6.474], [3.736, 4.125, 9.792], [7.59, 5.645, 9.584], [1.213, 3.024, 13.134], [5.585, 6.609, 7.989], [2.811, 0.039, 6.339], [2.96, 0.379, 12.801], [9.612, 7.793, 6.754], [8.996, 4.578, 7.63], [4.389, 8.449, 6.542], [5.712, 3.369, 7.842], [4.639, 8.631, 19.372], [4.896, 0.153, 23.369], [8.066, 0.383, 17.899], [6.368, 0.154, 21.984], [3.612, 0.077, 19.626], [3.603, 8.91, 23.741], [8.888, 7.152, 21.79], [10.783, 0.714, 16.801], [10.204, 5.379, 19.693], [1.122, 2.628, 16.432], [8.892, 3.653, 21.791], [6.769, 4.28, 17.183], [4.896, 3.653, 23.372], [7.48, 5.406, 22.276], [2.872, 5.836, 14.579], [1.176, 9.288, 17.648], [6.363, 7.154, 21.982], [0.797, 1.903, 23.792], [0.796, 8.904, 23.794], [8.675, 4.593, 16.568], [4.288, 5.972, 18.468], [9.466, 3.561, 19.848], [9.504, 9.922, 14.466], [2.425, 5.345, 20.182], [3.643, 0.154, 21.783], [6.044, 8.902, 23.797], [2.263, 9.025, 20.159], [10.148, 3.653, 23.372], [5.829, 1.575, 16.664], [2.23, 5.408, 22.27], [2.781, 1.891, 20.115], [2.445, 3.213, 17.708], [2.764, 10.401, 17.837], [2.233, 1.905, 22.269], [1.112, 7.156, 21.979], [10.435, 1.805, 19.805], [7.483, 1.903, 22.277], [7.146, 0.218, 14.962], [10.094, 9.081, 18.881], [6.652, 2.284, 18.346], [8.904, 6.874, 19.38], [6.368, 3.654, 21.985], [7.674, 5.287, 20.08], [2.232, 8.906, 22.268], [1.117, 0.155, 21.978], [0.795, 5.405, 23.795], [6.041, 5.405, 23.798], [0.334, 4.465, 16.246], [3.331, 3.696, 19.436], [10.146, 7.154, 23.372], [8.894, 0.147, 21.791], [6.977, 7.284, 18.52], [0.542, 4.526, 13.372], [8.785, 3.105, 18.009], [9.194, 0.272, 19.717], [3.641, 3.656, 21.788], [10.151, 0.151, 23.371], [8.854, 5.406, 23.745], [8.857, 1.906, 23.746], [8.924, 0.722, 16.033], [3.601, 5.41, 23.741], [7.826, 9.099, 20.165], [2.081, 7.544, 17.909], [7.482, 8.904, 22.275], [3.636, 7.163, 21.786], [1.116, 3.656, 21.979], [3.604, 1.906, 23.74], [4.893, 7.155, 23.37], [6.045, 1.903, 23.798], [3.116, 7.171, 19.586], [9.199, 2.546, 15.42], [8.854, 8.903, 23.748], [6.409, 9.208, 18.741], [6.154, 5.418, 18.67], [1.097, 9.11, 13.007], [2.376, 3.124, 11.968], [8.406, 6.544, 13.222], [1.821, 2.58, 14.597], [5.298, 3.488, 19.222], [5.198, 4.501, 13.965], [4.435, 10.267, 15.042], [4.995, 7.059, 13.673], [7.655, 10.249, 12.99], [0.879, 5.758, 14.836], [5.521, 0.608, 19.136], [3.307, 7.189, 9.598], [5.433, 8.274, 12.162], [7.786, 1.934, 20.111], [8.971, 3.423, 13.464], [4.04, 7.68, 16.215], [9.054, 6.264, 17.462], [7.466, 8.251, 12.789]]}, "run_times": ["melt and quench of 2 cells with the learned potential PET-MAD, 64 runs (163 atoms): 2,089 to 5,390 s each on 4 vCPUs (AMD EPYC, Intel Xeon).", "r²SCAN relaxation, 128 runs (163 atoms): 116 to 1,160 s each on 16 vCPUs (AMD EPYC, Intel Xeon).", "HSE06 single point, 4 runs (163 atoms): 442 to 1,558 s each on 16 vCPUs (AMD EPYC, Intel Xeon)."]}